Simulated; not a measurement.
{"material": "amorphous Si₆₁Ti₃₀Nb₉ oxide", "family": "optical oxide films and glasses", "design": {"base": "Si", "second": "Nb", "second_percent": 9, "third": "Ti", "third_percent": 30, "fourth": null, "fourth_percent": 0}, "nominal_atomic_percent": {"Nb": 2.96, "O": 67.16, "Si": 20.03, "Ti": 9.85}, "method": "One cell of this glass, which learned potentials quenched from the melt and DFT then relaxed. One cell's values scatter about the glass's. Springs kept the hot anions from pairing. So fast a quench leaves more disorder than a real glass has, and the composition may really crystallise or unmix. VASP then calculated the cells in r²SCAN+rVV10 at one k-point, without spin. A learned potential proposes how the ions follow a strain or a field, and directions in which it slides are pinned. That can leave one cell's modulus a fifth too high. The moduli are Voigt's averages, an upper bound. Neighbours are counted within 1.32 times the cation's usual distance to its three nearest anions, and their means are over the cations. The mean bond length averages each kind of bond's median. The formation energy is from the elements' crystals and molecules, with no correction. The electrons' responses are plain r²SCAN's. The spectrum is of independent electrons on a finer mesh, with the empty bands raised by HSE06's shift. Tauc's line is fitted where α is 30,000 to 200,000 per cm, and no gap is given where it ends well below the cells' lowest transitions. The index is at 633 nm, from ε∞ in a finite field, with that spectrum's dispersion.", "check_against_measurements": {"summary": "Against measurements on dense films and bulk glasses of oxides and oxynitrides, this method's mean error, and its root-mean-square error in a change, were: density 1% low and 5% (45 cases); Young's modulus 18% low and 21% (29 cases); index 1% high and 3% (34 cases); dielectric constant κ 3% low and 37% (76 cases); Tauc gap 13% low and 23% (31 cases, and 1 with no value). Over amorphous materials of all sorts, they were 1% high and 2% for 50 bond lengths, and 1% high and 13% for 53 coordination numbers. No formation energy or thermal conductivity was compared.", "properties": {"density": {"bar": "met", "least_change_taken_as_resolved": "12%"}, "Young's modulus": {"bar": "missed, with an error in a change of 21% (23% among films), against a bar of 11% and 64% for predicting no change", "least_change_taken_as_resolved": "26%"}, "refractive index": {"bar": "missed, with an error in a change of 4.1% among films, against a bar of 3.5% and 19% for predicting no change", "least_change_taken_as_resolved": "7%"}, "dielectric constant κ": {"bar": "missed, with an error in a change of 37% (45% among films), against a bar of 15% and 90% for predicting no change", "least_change_taken_as_resolved": "57%"}, "Tauc gap": {"bar": "missed, with an error in a change of 23%, against a bar of 9% and 39% for predicting no change", "least_change_taken_as_resolved": "26%"}, "mean bond length": {"bar": "missed, with an error in a change of 2.7% among films, against a bar of 2% and 22% for predicting no change", "least_change_taken_as_resolved": "4%"}, "mean coordination number": {"bar": "missed, with an error in a change of 13% (15% among films), against a bar of 10% and 69% for predicting no change", "least_change_taken_as_resolved": "17%"}}}, "atoms_in_the_cell": {"Nb": 2, "O": 65, "Si": 20, "Ti": 10}, "density_g_per_cm3": 2.566, "youngs_modulus_gpa": 57.933, "mean_coordination": 4.156, "mean_bond_length_angstrom": 1.706, "formation_energy_ev_per_atom": -3.025, "static_dielectric_constant": 6.291, "refractive_index": 1.677, "tauc_gap_ev": 4.975, "bulk_modulus_gpa": 37.184, "shear_modulus_gpa": 23.354, "electronic_dielectric_constant": 2.734, "hse06_gap_between_levels_at_gamma_ev": 4.925, "failures": [], "structure_from_the_learned_potential": {"cubic_cell_side_angstrom": 11.316, "positions_angstrom": {"Nb": [[0.978, 9.832, 7.952], [7.182, 10.381, 3.729]], "O": [[11.223, 0.885, 4.152], [9.984, 1.525, 1.936], [9.064, 4.727, 6.06], [2.048, 7.353, 0.373], [1.471, 9.001, 6.358], [9.595, 5.734, 3.69], [1.9, 6.883, 4.933], [10.814, 7.247, 6.151], [4.385, 8.695, 9.957], [4.039, 1.795, 4.833], [4.911, 4.179, 3.097], [0.056, 8.791, 4.207], [5.294, 3.723, 8.772], [8.169, 3.361, 8.107], [9.881, 8.0, 2.211], [0.413, 4.996, 10.186], [9.442, 3.705, 10.871], [6.259, 7.675, 0.469], [10.589, 9.099, 8.308], [8.047, 7.431, 6.843], [2.171, 8.268, 2.724], [1.27, 5.995, 7.936], [7.059, 10.561, 5.593], [6.663, 1.763, 10.189], [5.882, 5.933, 7.553], [7.026, 5.194, 4.435], [1.525, 2.328, 6.18], [2.219, 10.423, 11.14], [4.471, 5.915, 4.959], [11.024, 10.418, 2.179], [10.042, 6.353, 8.719], [2.457, 3.913, 4.023], [2.989, 5.697, 2.161], [5.179, 10.783, 3.701], [5.59, 6.694, 2.801], [4.209, 10.93, 6.162], [0.54, 3.446, 0.883], [2.05, 1.741, 10.771], [2.015, 8.3, 8.937], [10.074, 5.489, 0.98], [7.032, 4.858, 10.512], [4.081, 8.425, 4.57], [5.701, 8.559, 7.088], [4.128, 9.23, 1.341], [8.751, 3.247, 3.964], [6.503, 10.487, 10.761], [7.073, 7.827, 9.15], [3.057, 3.109, 1.525], [3.642, 5.876, 8.986], [6.105, 11.257, 8.335], [1.291, 1.188, 1.907], [7.922, 6.268, 1.73], [3.758, 4.221, 6.834], [3.406, 7.26, 6.932], [9.839, 2.194, 6.391], [4.279, 0.551, 10.139], [9.057, 9.964, 3.828], [2.054, 11.214, 8.762], [0.141, 11.21, 6.936], [7.428, 0.711, 2.92], [7.582, 3.364, 1.512], [7.016, 8.797, 2.7], [0.511, 6.306, 2.462], [10.795, 4.014, 7.912], [2.738, 10.871, 3.873]], "Si": [[1.752, 2.37, 0.919], [2.579, 6.91, 8.278], [5.55, 5.475, 3.841], [6.76, 7.373, 1.947], [9.437, 3.567, 7.137], [0.001, 5.334, 8.664], [1.915, 6.879, 1.921], [4.017, 0.194, 4.645], [4.616, 4.979, 8.005], [6.636, 7.362, 7.655], [10.332, 9.286, 3.099], [2.675, 0.352, 10.199], [8.591, 4.764, 4.521], [3.481, 7.14, 5.334], [3.329, 4.209, 2.682], [11.231, 0.669, 2.549], [0.737, 7.926, 5.353], [5.875, 0.388, 9.891], [10.842, 4.333, 0.029], [10.217, 6.416, 2.358]], "Ti": [[6.92, 3.386, 9.417], [9.724, 7.628, 7.514], [6.106, 8.737, 10.4], [8.161, 4.766, 0.554], [3.002, 3.126, 5.559], [3.071, 8.826, 11.236], [8.429, 2.183, 2.558], [3.531, 9.374, 3.092], [0.028, 1.338, 5.888], [5.751, 10.328, 6.845]]}}, "structure_relaxed_by_dft": {"cubic_cell_side_angstrom": 11.362, "positions_angstrom": {"Nb": [[0.997, 9.83, 7.977], [7.217, 10.452, 3.787]], "O": [[11.28, 0.921, 4.196], [10.015, 1.55, 1.974], [9.05, 4.704, 6.094], [2.036, 7.351, 0.373], [1.494, 9.013, 6.367], [9.639, 5.716, 3.737], [1.894, 6.916, 4.904], [10.868, 7.254, 6.172], [4.433, 8.612, 10.092], [4.058, 1.802, 4.846], [4.869, 4.193, 3.089], [0.03, 8.849, 4.25], [5.334, 3.773, 8.78], [8.21, 3.355, 8.168], [9.844, 8.112, 2.266], [0.39, 5.017, 10.203], [9.481, 3.695, 10.916], [6.607, 7.784, 0.496], [10.652, 9.118, 8.308], [8.076, 7.494, 6.84], [2.134, 8.342, 2.684], [1.276, 6.002, 7.956], [7.08, 10.67, 5.639], [6.662, 1.78, 10.219], [5.914, 5.99, 7.551], [7.041, 5.163, 4.422], [1.553, 2.338, 6.241], [2.333, 10.422, 11.272], [4.515, 5.983, 4.898], [11.07, 10.493, 2.224], [10.078, 6.385, 8.726], [2.436, 3.908, 4.062], [2.877, 5.738, 2.239], [5.204, 10.827, 3.727], [5.716, 6.6, 2.659], [4.192, 10.972, 6.172], [0.535, 3.444, 0.852], [2.058, 1.694, 10.854], [2.048, 8.319, 8.915], [10.118, 5.489, 0.948], [7.097, 4.876, 10.553], [4.061, 8.465, 4.559], [5.706, 8.616, 7.076], [4.249, 9.162, 1.402], [8.766, 3.215, 3.996], [6.507, 10.538, 10.775], [7.081, 7.894, 9.148], [3.027, 3.151, 1.538], [3.664, 5.892, 8.98], [6.095, 11.325, 8.35], [1.282, 1.218, 1.943], [8.177, 6.348, 1.833], [3.819, 4.264, 6.802], [3.414, 7.239, 6.908], [9.889, 2.174, 6.456], [4.284, 0.543, 10.165], [9.097, 10.09, 3.876], [2.023, 11.197, 8.875], [0.205, 11.241, 6.947], [7.425, 0.722, 2.914], [7.626, 3.42, 1.525], [7.054, 8.776, 2.895], [0.358, 6.441, 2.428], [10.821, 4.041, 7.931], [2.75, 10.931, 3.864]], "Si": [[1.748, 2.373, 0.929], [2.593, 6.917, 8.27], [5.581, 5.471, 3.796], [6.928, 7.42, 2.01], [9.466, 3.559, 7.172], [11.353, 5.361, 8.677], [1.803, 6.921, 1.934], [4.031, 0.196, 4.649], [4.653, 5.02, 7.99], [6.659, 7.428, 7.646], [10.36, 9.369, 3.144], [2.69, 0.302, 10.287], [8.615, 4.747, 4.541], [3.478, 7.157, 5.306], [3.276, 4.245, 2.708], [11.271, 0.7, 2.595], [0.733, 7.957, 5.364], [5.877, 0.398, 9.912], [10.891, 4.345, 0.013], [10.05, 6.477, 2.335]], "Ti": [[6.939, 3.405, 9.45], [9.767, 7.661, 7.518], [6.171, 8.767, 10.464], [8.238, 4.771, 0.535], [3.017, 3.126, 5.583], [3.14, 8.795, 0.018], [8.446, 2.191, 2.569], [3.513, 9.411, 3.097], [0.052, 1.342, 5.943], [5.744, 10.395, 6.861]]}}, "run_times": ["melt and quench on the learned potential PET-MAD-S 1.6, 6 runs (97 to 104 atoms): 6,606 to 7,004 s each on 4 vCPUs (AMD EPYC).", "r²SCAN+rVV10 relaxation in VASP, 6 runs (97 to 104 atoms): 339 to 2,390 s each on 16 vCPUs (AMD EPYC, Intel Xeon).", "r²SCAN response to a field in VASP, 4 runs (97 to 98 atoms): 1,166 to 3,237 s each on 16 vCPUs (AMD EPYC, Intel Xeon).", "r²SCAN+rVV10 force constants in VASP, 4 runs (97 to 98 atoms): 505 to 944 s each on 16 vCPUs (AMD EPYC, Intel Xeon).", "r²SCAN+rVV10 elastic constants in VASP, 6 runs (97 to 104 atoms): 794 to 1,417 s each on 16 vCPUs (AMD EPYC, Intel Xeon).", "HSE06 levels in VASP, 4 runs (97 to 98 atoms): 190 to 211 s each on 16 vCPUs (AMD EPYC, Intel Xeon).", "r²SCAN optical spectrum in VASP, 4 runs (97 to 98 atoms): 462 to 816 s each on 16 vCPUs (AMD EPYC, Intel Xeon).", "r²SCAN response to a field in VASP (again, by damped steps, as the Born charges had missed their sum rule), 2 runs (97 to 98 atoms): 2,424 to 2,597 s each on 16 vCPUs (AMD EPYC)."]}